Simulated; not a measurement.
{"material": "PtSn₄ with Sb on 5 of 16 Sn sites", "family": "alloyed compounds of solder joints and wire bonds", "design": {"compound": "PtSn4", "pad_additive": "none", "pad_percent": 50, "solder_additive": "Sb", "solder_percent": 30}, "formula": "Pt4Sn11Sb5", "started_from": "a measured structure of the plain compound (Zeitschrift für Metallkunde 41, 298, 1950; Crystallography Open Database 1522862)", "space_group_of_that_start": "Ccce", "method": "r²SCAN, at 0 K, with the cell and atoms relaxed and without spin–orbit coupling", "check_against_measurements": {"summary": "For plain compounds the change of volume passed its check against diffraction, where differences between two missed by 1.6 percentage points (root mean square, 106 crystals), or 2.1 for those of Fe and Co (19). So did an additive's effect on it in alloys without Fe or Co, missing by 0.8 in 10 series. The heat was compared with calorimetry on 52 crystals, and on 11 additions, whose effects it missed by 3.7 kJ for each mole of atoms, against a bar of 2.5, and the energy above rivals is unchecked.", "properties": {"change of volume": {"bar": "missed, with an error in an additive's effect of 1.01 percentage points in alloys with Fe or Co, the only ones that missed, against a bar of 1 and 1.7 for predicting no change", "least_change_taken_as_resolved": "2.2 percentage points"}, "heat of reaction": {"bar": "missed, with an error in a change of 11 kJ for each mole of atoms, against a bar of 8 and 27 for predicting no change", "least_change_taken_as_resolved": "11.1 kJ/mol of atoms"}}}, "warnings": "The compound is in the lowest of the ordered structures that were tried, which isn't always the one that is known, and it may form only when hot or under pressure. Most measured compounds of Cu, Ni, Fe and Co give out more heat than is calculated, so a positive heat needn't mean that one doesn't form. The rivals are the elements and a list of binary compounds, calculated in the same way, with no solid solutions or ternary compounds. Phonons aren't tested.", "volume_change_on_forming_from_the_solid_elements_percent": -6.36, "heat_of_formation_kJ_per_mole_of_atoms": -23.52, "energy_above_its_rivals_kJ_per_mole_of_atoms": 8.3, "rivals_lowest_mixture_by_shares_of_the_atoms": {"PtSb2": 0.075, "PtSn2": 0.525, "SnSb": 0.4}, "largest_move_of_an_atom_on_relaxing_angstrom": 0.11, "largest_strain_of_the_cells_shape_percent": 2.5, "passes_the_test_of_stability": false, "test_of_stability": "On relaxing, no atom moves by over 0.6 Å and the cell's shape strains by at most 12%. The crystal also lies at most 5 kJ for each mole of atoms above its rivals, or, if the compound without additives already lies above its own rivals, at most 5 kJ more than that.", "volume_cubic_angstrom_per_atom": 24.458, "density_g_per_cm3": 9.148, "structure_before_relaxing": {"cell_angstrom": [[6.6364, 0.0, 0.0], [3.2085, 8.631, 0.0], [3.2085, -1.1483, 8.5543]], "symbols": ["Pt", "Pt", "Sb", "Sn", "Sn", "Sn", "Sn", "Sn", "Sn", "Sb", "Pt", "Pt", "Sn", "Sn", "Sn", "Sn", "Sb", "Sb", "Sb", "Sn"], "fractional_positions": [[0.0, 0.25, 0.25], [0.0, 0.75, 0.25], [0.25, 0.1105, 0.4375], [0.75, 0.3895, 0.5625], [0.75, 0.0625, 0.3895], [0.25, 0.9375, 0.1105], [0.75, 0.0625, 0.7355], [0.25, 0.9375, 0.7645], [0.25, 0.7645, 0.4375], [0.75, 0.7355, 0.5625], [-0.0, 0.75, 0.75], [-0.0, 0.25, 0.75], [0.25, 0.6105, 0.9375], [0.75, 0.8895, 0.0625], [0.75, 0.5625, 0.8895], [0.25, 0.4375, 0.6105], [0.75, 0.5625, 0.2355], [0.25, 0.4375, 0.2645], [0.25, 0.2645, 0.9375], [0.75, 0.2355, 0.0625]]}, "structure_after_relaxing": {"cell_angstrom": [[6.6972, -0.1021, -0.0706], [3.1032, 8.5793, 0.0144], [3.1641, -1.1497, 8.4275]], "symbols": ["Pt", "Pt", "Sb", "Sn", "Sn", "Sn", "Sn", "Sn", "Sn", "Sb", "Pt", "Pt", "Sn", "Sn", "Sn", "Sn", "Sb", "Sb", "Sb", "Sn"], "fractional_positions": [[0.01144, 0.25198, 0.24627], [-0.00942, 0.74804, 0.2538], [0.25727, 0.10505, 0.43906], [0.74909, 0.39174, 0.56024], [0.75453, 0.06006, 0.39339], [0.24937, 0.93744, 0.10484], [0.75074, 0.06483, 0.73088], [0.24769, 0.93435, 0.77139], [0.24721, 0.77351, 0.43632], [0.73837, 0.72923, 0.56895], [-0.00758, 0.74858, 0.75022], [0.00804, 0.25166, 0.74854], [0.24728, 0.61027, 0.93974], [0.74023, 0.89361, 0.06292], [0.74381, 0.55749, 0.89469], [0.25483, 0.44341, 0.60446], [0.73836, 0.56457, 0.2306], [0.26254, 0.43811, 0.26862], [0.26144, 0.27106, 0.9309], [0.75476, 0.22502, 0.06416]]}, "additives_sites": "One ordered arrangement, the lowest that the learned potential PET-MAD found on relaxing candidates. It also gave the starting volume.", "unused_percentage": "Where the design's additive is \"none\", nothing is added, and the percentage beside it has no effect.", "run_times": ["search of arrangements with the learned potential PET-MAD (20 atoms): 44 s on 16 vCPUs (Intel Xeon).", "r²SCAN relaxation of the cell, 2 runs (20 atoms): 516 to 545 s each on 16 vCPUs (AMD EPYC).", "r²SCAN bands in the DFT code (20 atoms): 186 s on 16 vCPUs (AMD EPYC)."]}